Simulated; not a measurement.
{"formula": "Li2SO4·H2O", "space_group": "P2_1", "property": "Raman spectrum", "method": {"name": "harmonic modes at Γ, from force constants, Born charges and Raman tensors by perturbation theory in r²SCAN, with Placzek's formula for a powder's areas at 532 nm and 300 K, off resonance", "program": "The DFT code, with our own scripts for the modes, their symmetries and their areas", "known_error": "In our tests on 40 insulators, half of 110 measured Raman lines were met within 1.4%, and nine in ten within 7%; the line of largest area was the one that is measured strongest in 8 of 10 crystals (whose spectra we took from memory), and no efficiency was set against a measured one."}, "notes": ["Strongest means of largest area. Widths aren't calculated, and a narrow line may stand taller.", "Only a few kinds of bond are examined in naming a mode's motion, so it may also stretch others.", "Stability away from Γ wasn't calculated.", "The remaining notes are on the crystal's structure and ground state.", "The gap in r²SCAN is typically 20 to 30% too narrow, by our tests."], "values": {"lines_allowed_by_symmetry": 57, "strongest_line_cm-1": 1001, "strongest_line_percent_of_area": 35, "strongest_line_efficiency_1e-9_per_cm_per_sr": 48, "total_efficiency_1e-9_per_cm_per_sr": 140, "lines": [{"frequency_cm-1": 75, "symmetry": "A", "area_percent_of_strongest": 8, "kinetic_energy_and_motion": "O 83%"}, {"frequency_cm-1": 88, "symmetry": "B", "area_percent_of_strongest": "<1", "kinetic_energy_and_motion": "O 83%"}, {"frequency_cm-1": 99, "symmetry": "A", "area_percent_of_strongest": "<1", "kinetic_energy_and_motion": "O 69%, S 23%; shifts SO₄ groups"}, {"frequency_cm-1": 121, "symmetry": "B", "area_percent_of_strongest": "<1", "kinetic_energy_and_motion": "O 79%"}, {"frequency_cm-1": 133, "symmetry": "A", "area_percent_of_strongest": "<1", "kinetic_energy_and_motion": "O 90%; turns SO₄ groups"}, {"frequency_cm-1": 139, "symmetry": "A", "area_percent_of_strongest": 1, "kinetic_energy_and_motion": "O 88%; turns SO₄ groups"}, {"frequency_cm-1": 148, "symmetry": "B", "area_percent_of_strongest": "<1", "kinetic_energy_and_motion": "O 70%"}, {"frequency_cm-1": 152, "symmetry": "A", "area_percent_of_strongest": "<1", "kinetic_energy_and_motion": "O 77%"}, {"frequency_cm-1": 158, "symmetry": "B", "area_percent_of_strongest": "<1", "kinetic_energy_and_motion": "O 95%; turns SO₄ groups"}, {"frequency_cm-1": 170, "symmetry": "A", "area_percent_of_strongest": 4, "kinetic_energy_and_motion": "O 81%; shifts H₂O groups"}, {"frequency_cm-1": 190, "symmetry": "A", "area_percent_of_strongest": 2, "kinetic_energy_and_motion": "O 70%"}, {"frequency_cm-1": 199, "symmetry": "B", "area_percent_of_strongest": "<1", "kinetic_energy_and_motion": "O 84%"}, {"frequency_cm-1": 213, "symmetry": "B", "area_percent_of_strongest": 2, "kinetic_energy_and_motion": "O 82%; shifts H₂O groups"}, {"frequency_cm-1": 222, "symmetry": "A", "area_percent_of_strongest": 3, "kinetic_energy_and_motion": "O 73%"}, {"frequency_cm-1": 259, "symmetry": "B", "area_percent_of_strongest": "<1", "kinetic_energy_and_motion": "O 93%; turns SO₄ groups"}, {"frequency_cm-1": 336, "symmetry": "A", "area_percent_of_strongest": "<1", "kinetic_energy_and_motion": "Li 84%"}, {"frequency_cm-1": 370, "symmetry": "B", "area_percent_of_strongest": "<1", "kinetic_energy_and_motion": "Li 72%, O 28%"}, {"frequency_cm-1": 382, "symmetry": "A", "area_percent_of_strongest": 2, "kinetic_energy_and_motion": "Li 44%, O 33%, H 22%"}, {"frequency_cm-1": 383, "symmetry": "B", "area_percent_of_strongest": "<1", "kinetic_energy_and_motion": "Li 86%"}, {"frequency_cm-1": 392, "symmetry": "A", "area_percent_of_strongest": 1, "kinetic_energy_and_motion": "H 47%, Li 35%, O 18%"}, {"frequency_cm-1": 403, "symmetry": "B", "area_percent_of_strongest": 3, "kinetic_energy_and_motion": "Li 57%, O 42%"}, {"frequency_cm-1": 403, "symmetry": "A", "area_percent_of_strongest": 1, "kinetic_energy_and_motion": "Li 82%"}, {"frequency_cm-1": 425, "symmetry": "B", "area_percent_of_strongest": 1, "kinetic_energy_and_motion": "Li 81%, O 16%"}, {"frequency_cm-1": 425, "symmetry": "A", "area_percent_of_strongest": 2, "kinetic_energy_and_motion": "Li 66%, O 19%"}, {"frequency_cm-1": 441, "symmetry": "A", "area_percent_of_strongest": 1, "kinetic_energy_and_motion": "Li 68%, O 28%"}, {"frequency_cm-1": 455, "symmetry": "B", "area_percent_of_strongest": 1, "kinetic_energy_and_motion": "Li 67%, O 25%"}, {"frequency_cm-1": 476, "symmetry": "A", "area_percent_of_strongest": 1, "kinetic_energy_and_motion": "O 58%, Li 36%"}, {"frequency_cm-1": 481, "symmetry": "B", "area_percent_of_strongest": 3, "kinetic_energy_and_motion": "Li 50%, O 45%"}, {"frequency_cm-1": 498, "symmetry": "A", "area_percent_of_strongest": 2, "kinetic_energy_and_motion": "O 51%, Li 43%"}, {"frequency_cm-1": 501, "symmetry": "A", "area_percent_of_strongest": 2, "kinetic_energy_and_motion": "O 56%, Li 38%"}, {"frequency_cm-1": 503, "symmetry": "B", "area_percent_of_strongest": "<1", "kinetic_energy_and_motion": "Li 54%, O 45%"}, {"frequency_cm-1": 520, "symmetry": "B", "area_percent_of_strongest": 2, "kinetic_energy_and_motion": "O 50%, Li 43%"}, {"frequency_cm-1": 584, "symmetry": "A", "area_percent_of_strongest": "<1", "kinetic_energy_and_motion": "H 72%; turns H₂O groups"}, {"frequency_cm-1": 610, "symmetry": "B", "area_percent_of_strongest": 1, "kinetic_energy_and_motion": "O 64%, S 20%; bends SO₄ groups"}, {"frequency_cm-1": 618, "symmetry": "B", "area_percent_of_strongest": 2, "kinetic_energy_and_motion": "O 43%, H 40%"}, {"frequency_cm-1": 632, "symmetry": "A", "area_percent_of_strongest": 4, "kinetic_energy_and_motion": "O 70%, S 19%; bends SO₄ groups"}, {"frequency_cm-1": 640, "symmetry": "A", "area_percent_of_strongest": 5, "kinetic_energy_and_motion": "O 73%, S 21%; bends SO₄ groups"}, {"frequency_cm-1": 644, "symmetry": "B", "area_percent_of_strongest": 3, "kinetic_energy_and_motion": "O 71%, S 19%; bends SO₄ groups"}, {"frequency_cm-1": 649, "symmetry": "A", "area_percent_of_strongest": 3, "kinetic_energy_and_motion": "O 67%; bends SO₄ groups"}, {"frequency_cm-1": 652, "symmetry": "B", "area_percent_of_strongest": 1, "kinetic_energy_and_motion": "H 40%, O 35%, Li 16%"}, {"frequency_cm-1": 672, "symmetry": "B", "area_percent_of_strongest": "<1", "kinetic_energy_and_motion": "H 63%, O 27%; turns H₂O groups"}, {"frequency_cm-1": 748, "symmetry": "A", "area_percent_of_strongest": "<1", "kinetic_energy_and_motion": "H 86%; turns H₂O groups"}, {"frequency_cm-1": 821, "symmetry": "B", "area_percent_of_strongest": "<1", "kinetic_energy_and_motion": "H 95%; turns H₂O groups"}, {"frequency_cm-1": 1001, "symmetry": "A", "area_percent_of_strongest": 100, "kinetic_energy_and_motion": "O 99%; stretches S–O symmetrically"}, {"frequency_cm-1": 1006, "symmetry": "B", "area_percent_of_strongest": "<1", "kinetic_energy_and_motion": "O 98%; stretches S–O symmetrically"}, {"frequency_cm-1": 1098, "symmetry": "B", "area_percent_of_strongest": 2, "kinetic_energy_and_motion": "O 56%, S 44%; stretches S–O antisymmetrically"}, {"frequency_cm-1": 1100, "symmetry": "A", "area_percent_of_strongest": 5, "kinetic_energy_and_motion": "O 56%, S 43%; stretches S–O antisymmetrically"}, {"frequency_cm-1": 1113, "symmetry": "B", "area_percent_of_strongest": 2, "kinetic_energy_and_motion": "O 55%, S 44%; stretches S–O antisymmetrically"}, {"frequency_cm-1": 1146, "symmetry": "A", "area_percent_of_strongest": 5, "kinetic_energy_and_motion": "O 55%, S 44%; stretches S–O antisymmetrically"}, {"frequency_cm-1": 1152, "symmetry": "B", "area_percent_of_strongest": 1, "kinetic_energy_and_motion": "O 56%, S 43%; stretches S–O antisymmetrically"}, {"frequency_cm-1": 1178, "symmetry": "A", "area_percent_of_strongest": 6, "kinetic_energy_and_motion": "O 54%, S 44%; stretches S–O antisymmetrically"}, {"frequency_cm-1": 1589, "symmetry": "B", "area_percent_of_strongest": 3, "kinetic_energy_and_motion": "H 93%; bends H₂O groups"}, {"frequency_cm-1": 1602, "symmetry": "A", "area_percent_of_strongest": 1, "kinetic_energy_and_motion": "H 93%; bends H₂O groups"}, {"frequency_cm-1": 3514, "symmetry": "A", "area_percent_of_strongest": 63, "kinetic_energy_and_motion": "H 96%; stretches O–H symmetrically"}, {"frequency_cm-1": 3592, "symmetry": "B", "area_percent_of_strongest": 12, "kinetic_energy_and_motion": "H 96%; stretches O–H symmetrically"}, {"frequency_cm-1": 3635, "symmetry": "B", "area_percent_of_strongest": 6, "kinetic_energy_and_motion": "H 92%; stretches O–H antisymmetrically"}, {"frequency_cm-1": 3645, "symmetry": "A", "area_percent_of_strongest": 11, "kinetic_energy_and_motion": "H 93%; stretches O–H antisymmetrically"}], "optical_modes_by_where_symmetry_allows_them": {"Raman and infrared": "29A + 28B"}, "mean_electronic_permittivity": 2.19}, "structure": {"cell": {"a": 5.457, "b": 4.822, "c": 8.134, "beta": 107.04}, "sites": [["Li", "2a", 0.0593, 0, 0.3953], ["Li", "2a", 0.1958, 0.51, 0.0067], ["H", "2a", 0.4714, 0.8897, 0.3152], ["H", "2a", 0.4926, 0.633, 0.5489], ["S", "2a", 0.2088, 0.0125, 0.7918], ["O", "2a", 0.0649, 0.1243, 0.6209], ["O", "2a", 0.1025, 0.1336, 0.9241], ["O", "2a", 0.1759, 0.707, 0.7899], ["O", "2a", 0.4136, 0.9631, 0.4088], ["O", "2a", 0.481, 0.0868, 0.8289]], "relaxed_in": "r²SCAN", "starting_structure": "a measured one from the Crystallography Open Database"}, "ground_state": {"method": "r²SCAN", "program": "dft", "energy_above_hull_meV_per_atom": 0, "magnetic_order": "none"}, "notes_on_the_results": {"notes": ["In the vibration at 1001 cm⁻¹, with the largest move of an atom taken as 0.1 Å, the first-order changes of length include +0.08 to +0.11 Å for S–O (1.47 to 1.48 Å long) and −0.08 to +0.01 Å for Li–O (1.91 to 1.98 Å long, and changing most at 1.91).", "For the three strongest lines, the sites with at least 15% of the kinetic energy are: O3 (28%), O1 (25%), O2 (25%) and O5 (21%) in the A line at 1001 cm⁻¹; H2 (77%) and H1 (19%) in the A line at 3514 cm⁻¹; H1 (58%) and H2 (38%) in the B line at 3592 cm⁻¹. An element's sites are numbered in the structure's order.", "Polar modes are given at their transverse frequencies, with only the Raman area that is scattered within about 15 cm⁻¹ of those. Their longitudinal and oblique waves scatter at other frequencies, up to 3662 cm⁻¹, and are left out of the lines, the total and the shares."]}, "run_times": {"this_property": ["r²SCAN DFPT Γ-point phonons, permittivity and Born charges with their ground state (20 atoms, 48 k-points, further k-points of its own for the field's response): 35 s on 16 vCPUs (Intel Xeon).", "r²SCAN DFPT Raman tensors and χ⁽²⁾ with their ground state (20 atoms, 24 k-points, 60-point k-mesh for the density and further k-points of its own for the field's response): 25 s on 16 vCPUs (AMD EPYC).", "Together these used 16 vCPU-minutes."]}}